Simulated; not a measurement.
{"formula": "Cu3PSe4", "space_group": "Pmn2_1", "property": "point defect", "of": {"defect": "Cl on Se's site", "site": ["Se", "4b", 0.2427, 0.6639, 0.6168]}, "method": {"name": "r²SCAN supercell at one k-point, searched from several starting structures in PBEsol, corrected for its size, and set against HSE06's band edges", "program": "VASP 6.6.1, with our DFT code for the band edges and the permittivity, and pydefect 0.10.1 for the correction", "known_error": "Twenty donors' levels were 0.15 eV from measured ones on average, but the seven deeper than 0.1 eV were 0.4 off and the worst 1.4; formation energies were 0.5 eV off for Schottky and Frenkel pairs, nearly all in halides, and a like calculation of neutral oxygen vacancies was 0.8 eV off."}, "notes": ["Cl₂ is taken as no richer than at 1000 K and 1 bar, and all else is at 0 K.", "Only the nearest neighbours are listed, so longer bonds may be left out.", "The remaining notes are on the crystal's structure and ground state.", "r²SCAN puts Cu's and Ag's filled d levels too high, so such a compound's gap is typically 0.6 to 1.1 eV too narrow, and can close."], "caution": "Some of these results are doubtful; see the notes after them.", "structure": {"cell": {"a": 7.675, "b": 6.668, "c": 6.377}, "sites": [["Cu", "2a", 0, 0.1539, 0], ["Cu", "4b", 0.2465, 0.3242, 0.4897], ["P", "2a", 0, 0.8275, 0.4989], ["Se", "2a", 0, 0.1453, 0.623], ["Se", "2a", 0, 0.8214, 0.1423], ["Se", "4b", 0.2427, 0.6639, 0.6168]], "relaxed_in": "r²SCAN", "starting_structure": "a measured one from the Crystallography Open Database"}, "values": {"host_band_gap_eV": 1.06, "stable_charges": null, "transition_levels": [{"charges": "0/-1", "above_valence_band_eV": null, "below_conduction_band_eV": null}], "formation_energy_with_fermi_level_at_valence_band_top_eV": {"0": null, "-1": 1.36}, "formation_energy_with_fermi_level_in_mid_gap_eV": null, "growth_for_these_energies": {"favours_the_defect": "most", "chemical_potentials_from_elements_at_0_K_eV": {"Cl": -1.2, "Se": -0.25}, "in_equilibrium_with": ["Cl₂ gas at 1000 K and 1 bar", "solid CuSe from our own calculations", "solid CuP₂ from the Materials Project"]}}, "ground_state": {"method": "r²SCAN", "program": "our DFT code", "energy_above_hull_meV_per_atom": 0, "magnetic_order": "none"}, "notes_on_the_results": {"notes": ["Charges from +1 to −1 were calculated, in a supercell of 64 atoms whose images lie 12.0 Å apart. There, at one mean-value k-point, away from Γ, VASP relaxed ten defect structures with PBEsol, and then, with r²SCAN, the best at each charge that the defect held. A relaxation stops, often at its first step in the second functional, once it is predicted to gain under 4 meV more in the first or 8 meV in the second, and that gain is counted. One that runs out of steps may have up to 50 meV left. The size correction (after Kumagai and Oba) uses a static permittivity of 12.3 to 13.1 by axis, from our DFT code's perturbation theory with r²SCAN. That functional gives this crystal a direct gap of only 0.34 eV, so the permittivity is a rough one, from a coarse k-mesh that avoids the points of high symmetry. Of three sites it is on the one that is lowest at a charge of +1, by 0.21 and 0.21 eV in PBEsol. Its other charges were started only there, and on another site its levels may differ.", "Aligned by the mean electrostatic potential, HSE06's valence-band top lies 0.53 eV below r²SCAN's, and its conduction-band bottom 0.20 eV above r²SCAN's, whose gap is 0.34 eV with the supercell's settings. Unless it is said below, a deep level stays put while those edges move, so its depth changes by that edge's shift.", "At a charge of −1, it has 3 Cu at 2.33 to 2.40 Å, where Se had 1 P at 2.29 Å and 3 Cu at 2.38 to 2.44 Å, and lies 0.8 Å off the site.", "By a count of its electrons it could be a donor, but no run at a positive charge gave a state that is counted. r²SCAN's valence band lies above HSE06's, and may cover a donor level. So any level near that band may be wrong, and a positive charge may be stable. The hole at a charge of 0 may then be deep, so that charge's energy and levels aren't settled. That charge may be the lowest in mid-gap, so the energy there isn't settled.", "These numbers aren't settled, and are only for information. The charges that came out stable are 0 and −1. With the Fermi level at the valence-band top, the formation energy came out at 1.32 eV at a charge of 0. Counted from the valence-band top, the runs put the level (0/−1) at 0.04 eV. In mid-gap the formation energy came out at 0.83 eV."]}, "run_times": {"this_property": ["Our DFT code, r²SCAN single point (16 atoms, 36 k-points): 10 s on 4 vCPUs (AMD EPYC).", "Our DFT code, HSE06 single point with band energies (16 atoms, 54 k-points, bands at 3 k-points): 4.8 min on 16 vCPUs (AMD EPYC).", "Our DFT code, r²SCAN single point with band energies (16 atoms, 64 k-points, bands at 4 k-points): 28 s on 4 vCPUs (AMD EPYC).", "Our DFT code, r²SCAN DFPT permittivity and Born charges with their ground state (16 atoms, 36 k-points): 5.7 min on 16 vCPUs (AMD EPYC).", "Our DFT code, r²SCAN DFPT Γ-point phonons with their ground state (16 atoms, 36 k-points): 51 min on 16 vCPUs (AMD EPYC).", "pydefect, finite-size charge corrections, 9 runs: 2 to 3 s each on 4 vCPUs (AMD EPYC), summing to 19 s.", "Its runs, timed or not, include those on the perfect crystal, and any on an element, but not those behind its hull of competing phases."]}}